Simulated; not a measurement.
{"compound": "Ru(C5Me5)(S2CNMe2)(CO)", "formula": "C14H21NORuS2", "g_per_mol": 384.5, "ligands_with_charges_guessed_from_their_bond_lengths": {"C5Me5": "Cc1c(C)c(C)[c-](C)c1C, bound by 5 C", "S2CNMe2": "CN(C)C(=S)[S-], bound by 2 S", "CO": "[C-]#[O+], bound by 1 C"}, "crystal": "The start is a measured structure (at 223 K, Elaine Phuay Leng Tay et al., 2007, doi:10.1021/ic061781t; COD 4307254). As it's used here, it's in P-1 and is made of molecules, with 4 C14H21NORuS2 in a primitive cell.", "method": "Plane-wave PAW DFT in VASP 6.6.1, at 520 eV, without spin–orbit coupling. rev-vdW-DF2 relaxed the crystal, with its cell and in its starting symmetry unless a mode at Γ proved clearly unstable, and the free molecule. r²SCAN-D4, r²SCAN+rVV10 and, in all but the dearest crystals, PBE0-D4 are single points on those structures. The compound is taken to stay this crystal and to evaporate whole: melting, other crystal forms, the loss of a ligand and decomposition weren't calculated, so a value doesn't show that it can be sublimed. Each molecule is in a cube that keeps it over 9 Å from its images, with a dipole correction. The crystal's k-mesh is 2×2×1 for its energies, in a primitive cell of 9.2×11.4×15.3 Å, and repeats over at least 10.5 Å for its relaxation. PBE0's exact exchange is cut off at 7 Å in both phases. No larger or smaller molecule was tried in the vapour. Its vibrations weren't calculated, so it has no vapour pressure, and the crystal's stability is untested.", "known_errors": ["In a check against measurements, rev-vdW-DF2 met our marks for enthalpies and temperatures, but missed our mark for changes between like compounds. They're mostly halides, carbonyls, cyclopentadienyls and β-diketonates, with no amide or alkoxide. Some vibrations, single points and gases' shapes were redone after its first scores.", "On 69 measured crystals the enthalpy's mean error was 13% in rev-vdW-DF2, 13% in r²SCAN-D4, 19% in r²SCAN+rVV10 and 11% in PBE0-D4, with biases of +8%, +3%, +17% and +3%. Part of that is the measurements', as two of one compound differ by 13% on average, in the 39 that have several. In rev-vdW-DF2 the change between 92 like pairs was off by 14 kJ/mol (81% of its mean size), with the right sign in 40 of the 53 changes of 10 kJ/mol or more.", "On 29, the kelvins at which a measured pressure is reached were off by 8%, 12%, 8% and 12%, in that order of methods, and the pressures by a mean 1.0, 1.6, 1.0 and 1.7 powers of ten. For the 16 metal-organics, hypothetical packings included, log10 of the calculated pressure over the measured one averaged +1.2, +1.9, +0.1 and +2.4, and 9 M(acac)3's entropies of sublimation were 12 to 20% too high, which r²SCAN+rVV10's high enthalpies offset.", "Hypothetical packings were off by 24% in 25 enthalpies and 15% in 6 temperatures, in rev-vdW-DF2. The worst temperature, ZrBr4's, was off by -44%.", "A second DFT program, our DFT code, repeated 44 early crystals' static energies on the same structures. It differed by a mean 1.5% in r²SCAN+rVV10, but was always lower in rev-vdW-DF2: by 4 to 7% for compounds with carbon, and by up to 18% for halides.", "In small crystals, 680 eV (six tested) or finer grids (five) moved the static energies by 0.6% at most. Another 3 Å on the least vacuum and the mesh's least repeat (eleven) moved them by up to 0.3%, or 2% in SbI3. A larger cell for the vibrations moved six crystals' entropies by up to 1.6%, and their lowest optical modes by up to 7%, but in 39 whose first cell had forces of over 0.04 eV/Å it moved the entropy by up to 6%, and in 17 of those a low mode by 10 to 58%. ", "For a random 30 early molecules of over 35 atoms, a longer search of the gas's shapes, from another seed, gained at most 0.6 kJ/mol (0.3% of the static energy). "], "spin": {"net_unpaired_electrons": "0", "about": "No other spin of the crystal's own molecule was calculated."}, "sublimation": [{"change": "Ru(C5Me5)(S2CNMe2)(CO), crystal → Ru(C5Me5)(S2CNMe2)(CO), gas", "static_energy_kJ_per_mol": {"rev-vdW-DF2": 135.1, "r²SCAN-D4": 123.0, "r²SCAN+rVV10": 139.8, "PBE0-D4": 118.9, "range": "20.9 kJ/mol, 16% of their mean size"}, "enthalpy_at_298_K_kJ_per_mol_guessed_as_2RT_less": {"rev-vdW-DF2": 130.2, "r²SCAN-D4": 118.1, "r²SCAN+rVV10": 134.9, "PBE0-D4": 113.9, "range": "21.0 kJ/mol, 17% of their mean size"}}], "parts_of_the_first_static_energy_kJ_per_mol": {"parting_the_rigid_molecules_in_rev-vdW-DF2": 141.3, "their_relaxing_in_the_gas_in_rev-vdW-DF2": -6.2, "the_D4_term_of_r²SCAN-D4": 73.0, "the_D4_term_of_PBE0-D4": 120.6}, "in_rev-vdW-DF2": {"mean_bonds_Å": {"measured": {"Ru–C": 2.154, "Ru–S": 2.4}, "relaxed_crystal": {"Ru–C": 2.171, "Ru–S": 2.409}, "gas": {"Ru–C": 2.165, "Ru–S": 2.4}}, "crystal": {"density_g_per_cm3": 1.609, "short_contacts_between_molecules_Å": {"C···H": 2.65, "O···H": 2.41, "S···H": 2.81, "Ru···C": 4.27}, "space_group": "P-1", "hall_symbol": "-P 1", "cell_Å_and_degrees": [9.244, 11.374, 15.301, 88.272, 81.55, 86.454], "fractional_sites": "Ru 0.6714 0.3130 0.8348; Ru 0.1742 0.8148 0.6701; S 0.5760 0.2973 0.9896; S 0.7091 0.1120 0.8822; S 0.2173 0.9009 0.5233; S 0.4240 0.7607 0.6067; O 0.3802 0.3181 0.7678; O 0.2241 0.0377 0.7592; N 0.6156 0.0762 0.0575; N 0.4880 0.8415 0.4371; C 0.4914 0.3091 0.7978; C 0.6331 0.1505 0.9876; C 0.5425 0.1188 0.1428; C 0.6820 0.9561 0.0511; C 0.9555 0.2154 0.6912; C 0.7202 0.4053 0.6243; C 0.0175 0.2930 0.8796; C 0.6368 0.5978 0.7741; C 0.8169 0.5291 0.9316; C 0.8789 0.3174 0.7417; C 0.7733 0.4017 0.7123; C 0.9089 0.3539 0.8273; C 0.7346 0.4892 0.7802; C 0.8201 0.4596 0.8500; C 0.2121 0.9505 0.7214; C 0.3916 0.8347 0.5110; C 0.4522 0.9153 0.3625; C 0.6369 0.7892 0.4332; C 0.1987 0.6041 0.8266; C 0.9801 0.8346 0.8682; C 0.1688 0.5177 0.6379; C 0.8192 0.8889 0.6953; C 0.9314 0.6956 0.5566; C 0.1097 0.6688 0.7645; C 0.0100 0.7707 0.7827; C 0.0919 0.6269 0.6780; C 0.9373 0.7958 0.7059; C 0.9870 0.7040 0.6429; H 0.6152 0.1702 0.1762; H 0.5087 0.0426 0.1847; H 0.4447 0.1750 0.1328; H 0.6221 0.9000 0.1018; H 0.7980 0.9540 0.0611; H 0.6755 0.9222 0.9853; H 0.8949 0.1884 0.6392; H 0.9726 0.1390 0.7350; H 0.0654 0.2385 0.6590; H 0.7824 0.4680 0.5791; H 0.6037 0.4351 0.6293; H 0.7349 0.3187 0.5930; H 0.0145 0.1965 0.8768; H 0.1304 0.3156 0.8536; H 0.9947 0.3176 0.9495; H 0.5738 0.6203 0.8388; H 0.5586 0.5871 0.7276; H 0.7021 0.6734 0.7500; H 0.8986 0.5967 0.9201; H 0.8427 0.4727 0.9876; H 0.7090 0.5748 0.9514; H 0.3412 0.8993 0.3495; H 0.5313 0.8921 0.3041; H 0.4580 0.0097 0.3760; H 0.7092 0.8523 0.4556; H 0.6776 0.7652 0.3647; H 0.6356 0.7097 0.4760; H 0.2232 0.6608 0.8789; H 0.3037 0.5672 0.7919; H 0.1402 0.5287 0.8588; H 0.8871 0.7972 0.9116; H 0.9507 0.9288 0.8585; H 0.0754 0.8269 0.9041; H 0.1252 0.4392 0.6743; H 0.2874 0.5148 0.6410; H 0.1544 0.5106 0.5682; H 0.8364 0.9304 0.6288; H 0.8156 0.9584 0.7441; H 0.7099 0.8520 0.7036; H 0.9290 0.7817 0.5217; H 0.8179 0.6670 0.5680; H 0.9990 0.6327 0.5123"}, "gas": {"Ru(C5Me5)(S2CNMe2)(CO)": {"search": "The learned potential OrbMol-v2 relaxed 24 shaken starts, with any groups turned, and no other isomer tried. DFT relaxed the shape that it has in the crystal's start, and the potential's lowest. They ended within 0.3 kJ/mol. One ring was then turned halfway to its next atom and it was relaxed again, which gained under 0.3 kJ/mol, if anything.", "ligand_atoms_at_bonding_distance": "Ru has 6 C and 2 S", "dipole_D": 4.2, "structure_Å": "Ru -0.309 -0.414 0.108; S 1.677 -0.147 -1.213; S -0.580 1.533 -1.266; O -1.723 -2.367 -1.717; N 1.561 2.000 -2.879; C -1.145 -1.573 -1.071; C 0.982 1.253 -1.914; C 2.935 1.755 -3.286; C 0.945 3.239 -3.328; C -2.074 1.669 2.012; C -2.963 -1.409 1.889; C 1.114 1.774 2.200; C -0.323 -3.200 1.984; C 2.199 -1.230 2.153; C -1.161 0.487 1.954; C -1.560 -0.889 1.879; C 0.283 0.539 2.044; C -0.358 -1.705 1.920; C 0.767 -0.820 2.025; H 3.642 2.375 -2.705; H 3.045 1.997 -4.353; H 3.182 0.697 -3.128; H 1.193 3.402 -4.387; H 1.306 4.103 -2.740; H -0.144 3.169 -3.218; H -3.041 1.455 1.536; H -1.635 2.541 1.506; H -2.271 1.956 3.061; H -3.299 -1.604 2.923; H -3.048 -2.351 1.329; H -3.662 -0.691 1.438; H 0.650 2.633 1.692; H 1.244 2.044 3.263; H 2.116 1.637 1.766; H 0.623 -3.598 1.591; H -1.140 -3.648 1.401; H -0.427 -3.549 3.028; H 2.492 -1.283 3.217; H 2.869 -0.513 1.657; H 2.376 -2.219 1.707"}}}, "run_times": ["r²SCAN single point on a molecule, to choose its spin, in VASP (40 atoms): 66 s on 16 vCPUs (Intel Xeon).", "rev-vdW-DF2 relaxation of a crystal and its cell in VASP (160 atoms): 2,229 s on 16 vCPUs (AMD EPYC).", "single points on a crystal, up to r²SCAN+rVV10, in VASP (160 atoms): 730 s on 16 vCPUs (AMD EPYC).", "single points on a crystal, up to PBE0, in VASP (160 atoms): 5,952 s on 16 vCPUs (AMD EPYC).", "rev-vdW-DF2 single point on a molecule in its crystal's shape, in VASP, 2 runs (40 atoms): 131 to 144 s each on 16 vCPUs (AMD EPYC).", "a search of a molecule's shapes, with the learned potential OrbMol-v2 (40 atoms): 100 s on 8 vCPUs (AMD EPYC).", "rev-vdW-DF2 relaxation of a molecule in VASP, 3 runs (40 atoms): 1,025 to 2,055 s each on 16 vCPUs (AMD EPYC, Intel Xeon).", "single points on a molecule, up to r²SCAN+rVV10, in VASP (40 atoms): 378 s on 16 vCPUs (Intel Xeon).", "single points on a molecule, up to PBE0, in VASP (40 atoms): 717 s on 16 vCPUs (AMD EPYC)."]}